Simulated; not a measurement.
{"series": "Ions by the loss of NH3 from Ru(CO)ₙ(NH3), in the gas", "what_changes": "the number of CO ligands, n", "about": "These values are gathered from the members' own records, and the series may have further members that aren't given here. A pair of members is compared in the methods that have both. The methods disagree on it if two put it in opposite orders, each by more than any stated margin, and it's otherwise too close to tell if one is within that margin. Signs are counted likewise. A percentage is null where the mean size is within the margin. Agreement between methods doesn't show that they're right.", "quantities": [{"quantity": "the threshold at 0 K of dissociative ionisation, in eV", "methods_and_checks": ["A threshold is the least energy that an electron has to bring for the parts at rest, with no barrier or resonance calculated, and a negative one means that the step gives out energy. Single points in PySCF, in a triple-zeta basis with diffuse functions (quadruple zeta for CCSD(T)), on ωB97X-D3(BJ) structures, with a shared spin–orbit shift and, unless the value is vertical, zero-point energy. A member may never have been made. Each ion has the lowest form that any start reached. Other isomers weren't searched for, and may lie lower. The check that follows covers only the members that are marked as within it. On 16 measured thresholds of dissociative ionisation (of halomethanes, three hydrides and three carbonyls), ωB97M-V is off by a mean of 0.25 eV (2.1%), which passes the limit of 3% that was set beforehand, as do its trends."], "members": [{"member": "e⁻ + Ru(NH3) → Ru⁺ + NH3 + 2 e⁻", "note": "The methods disagree on the spin of Ru(NH3): the triplet is lower in ωB97M-V, by up to 0.22 eV. The relaxed Ru(NH3) is taken as the quintet in every method. One determinant may give only part of the spin–orbit lowering of the free Ru⁺, so thresholds that produce it may be too high.", "ωB97M-V": 7.29, "PBE0-D3(BJ)": 7.72, "r²SCAN-D4": 7.96, "B2GP-PLYP-D3(BJ)": 7.55, "CCSD(T)": 7.61}, {"member": "e⁻ + Ru(CO)(NH3) → Ru(CO)⁺ + NH3 + 2 e⁻", "ωB97M-V": 8.56, "PBE0-D3(BJ)": 8.81, "r²SCAN-D4": 9.04, "B2GP-PLYP-D3(BJ)": 8.97, "CCSD(T)": 8.8}, {"member": "e⁻ + Ru(CO)2(NH3) → Ru(CO)2⁺ + NH3 + 2 e⁻", "note": "ωB97M-V is 0.54 eV from CCSD(T) for this value, so the main value is unsure.", "ωB97M-V": 8.57, "PBE0-D3(BJ)": 8.87, "r²SCAN-D4": 9.06, "B2GP-PLYP-D3(BJ)": 9.37, "CCSD(T)": 9.12}, {"member": "e⁻ + Ru(CO)3(NH3) → Ru(CO)3⁺ + NH3 + 2 e⁻", "note": "ωB97M-V is 0.49 eV from CCSD(T) for this value, so the main value is unsure. CCSD(T) is unsure, since its triples move it by 0.63 eV for this value.", "ωB97M-V": 8.54, "PBE0-D3(BJ)": 8.93, "r²SCAN-D4": 9.18, "B2GP-PLYP-D3(BJ)": 9.36, "CCSD(T)": 9.03}, {"member": "e⁻ + Ru(CO)4(NH3) → Ru(CO)4⁺ + NH3 + 2 e⁻", "note": "ωB97M-V lies 0.36 eV outside the other functionals' range for this value, so the main value is unsure. In smaller compounds of transition metals where it did so, CCSD(T) usually lay towards the others.", "ωB97M-V": 8.03, "PBE0-D3(BJ)": 8.38, "r²SCAN-D4": 8.68, "B2GP-PLYP-D3(BJ)": 8.71}], "agreement": {"margin": 0.05, "all methods": {"on_each_member's_sign": {"agree": 5, "disagree": 0}, "on_each_pair's_order": {"agree": 7, "disagree": 1, "too_close_to_tell": 2}}, "PBE0-D3(BJ) against ωB97M-V": {"on_each_member's_sign": {"agree": 5, "disagree": 0}, "on_each_pair's_order": {"agree": 7, "disagree": 0, "too_close_to_tell": 3}, "mean_difference": 0.344, "mean_absolute_difference_as_percent_of_the_mean_size": 4.2, "mean_absolute_difference_in_changes_between_members_as_percent_of_their_mean_size": 14.6}, "r²SCAN-D4 against ωB97M-V": {"on_each_member's_sign": {"agree": 5, "disagree": 0}, "on_each_pair's_order": {"agree": 7, "disagree": 0, "too_close_to_tell": 3}, "mean_difference": 0.586, "mean_absolute_difference_as_percent_of_the_mean_size": 7.1, "mean_absolute_difference_in_changes_between_members_as_percent_of_their_mean_size": 17.5}, "B2GP-PLYP-D3(BJ) against ωB97M-V": {"on_each_member's_sign": {"agree": 5, "disagree": 0}, "on_each_pair's_order": {"agree": 7, "disagree": 0, "too_close_to_tell": 3}, "mean_difference": 0.594, "mean_absolute_difference_as_percent_of_the_mean_size": 7.2, "mean_absolute_difference_in_changes_between_members_as_percent_of_their_mean_size": 48.9}, "CCSD(T) against ωB97M-V": {"on_each_member's_sign": {"agree": 4, "disagree": 0}, "on_each_pair's_order": {"agree": 3, "disagree": 0, "too_close_to_tell": 3}, "mean_difference": 0.4, "mean_absolute_difference_as_percent_of_the_mean_size": 4.9, "mean_absolute_difference_in_changes_between_members_as_percent_of_their_mean_size": 28.5}}}, {"quantity": "the threshold at 0 K of dissociative attachment, with the electron on what remains, in eV", "methods_and_checks": ["A threshold is the least energy that an electron has to bring for the parts at rest, with no barrier or resonance calculated, and a negative one means that the step gives out energy. Single points in PySCF, in a triple-zeta basis with diffuse functions (quadruple zeta for CCSD(T)), on ωB97X-D3(BJ) structures, with a shared spin–orbit shift and, unless the value is vertical, zero-point energy. A member may never have been made. Each ion has the lowest form that any start reached. Other isomers weren't searched for, and may lie lower. Thresholds of attachment aren't checked against measurements."], "members": [{"member": "e⁻ + Ru(NH3) → Ru⁻ + NH3", "note": "The methods disagree on the spin of Ru(NH3): the triplet is lower in ωB97M-V, by up to 0.22 eV. The relaxed Ru(NH3) is taken as the quintet in every method. One determinant may give only part of the spin–orbit lowering of the free Ru⁻, so thresholds that produce it may be too high.", "ωB97M-V": -0.54, "PBE0-D3(BJ)": -0.37, "r²SCAN-D4": -0.39, "B2GP-PLYP-D3(BJ)": -0.47, "CCSD(T)": -0.63}, {"member": "e⁻ + Ru(CO)(NH3) → Ru(CO)⁻ + NH3", "note": "In the reference determinant of CCSD(T), Ru(CO)⁻ is a mixture of spins (⟨S²⟩ is 1.14, against 0.75 for a pure doublet), which makes CCSD(T) and B2GP-PLYP-D3(BJ) less sure.", "ωB97M-V": 0.25, "PBE0-D3(BJ)": 0.19, "r²SCAN-D4": 0.05, "B2GP-PLYP-D3(BJ)": 0.21, "CCSD(T)": -0.06}, {"member": "e⁻ + Ru(CO)2(NH3) → Ru(CO)2⁻ + NH3", "ωB97M-V": 0.19, "PBE0-D3(BJ)": 0.05, "r²SCAN-D4": -0.04, "B2GP-PLYP-D3(BJ)": 0.17, "CCSD(T)": 0.16}, {"member": "e⁻ + Ru(CO)3(NH3) → Ru(CO)3⁻ + NH3", "ωB97M-V": -0.2, "PBE0-D3(BJ)": -0.36, "r²SCAN-D4": -0.51, "B2GP-PLYP-D3(BJ)": -0.42, "CCSD(T)": -0.29}, {"member": "e⁻ + Ru(CO)4(NH3) → Ru(CO)4⁻ + NH3", "ωB97M-V": -0.81, "PBE0-D3(BJ)": -1.02, "r²SCAN-D4": -1.16, "B2GP-PLYP-D3(BJ)": -1.04}], "agreement": {"margin": 0.05, "all methods": {"on_each_member's_sign": {"agree": 3, "disagree": 1, "too_close_to_tell": 1}, "on_each_pair's_order": {"agree": 8, "disagree": 2}}, "PBE0-D3(BJ) against ωB97M-V": {"on_each_member's_sign": {"agree": 4, "disagree": 0, "too_close_to_tell": 1}, "on_each_pair's_order": {"agree": 9, "disagree": 0, "too_close_to_tell": 1}, "mean_difference": -0.08, "mean_absolute_difference_as_percent_of_the_mean_size": 37.2, "mean_absolute_difference_in_changes_between_members_as_percent_of_their_mean_size": 30.2}, "r²SCAN-D4 against ωB97M-V": {"on_each_member's_sign": {"agree": 3, "disagree": 0, "too_close_to_tell": 2}, "on_each_pair's_order": {"agree": 9, "disagree": 1}, "mean_difference": -0.188, "mean_absolute_difference_as_percent_of_the_mean_size": 62.3, "mean_absolute_difference_in_changes_between_members_as_percent_of_their_mean_size": 38.9}, "B2GP-PLYP-D3(BJ) against ωB97M-V": {"on_each_member's_sign": {"agree": 5, "disagree": 0}, "on_each_pair's_order": {"agree": 8, "disagree": 0, "too_close_to_tell": 2}, "mean_difference": -0.088, "mean_absolute_difference_as_percent_of_the_mean_size": 29.1, "mean_absolute_difference_in_changes_between_members_as_percent_of_their_mean_size": 28.1}, "CCSD(T) against ωB97M-V": {"on_each_member's_sign": {"agree": 3, "disagree": 1}, "on_each_pair's_order": {"agree": 5, "disagree": 1}, "mean_difference": -0.13, "mean_absolute_difference_as_percent_of_the_mean_size": 44.1, "mean_absolute_difference_in_changes_between_members_as_percent_of_their_mean_size": 30.4}}}]}